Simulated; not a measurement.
{"formula": "RbIn5S8", "space_group": "C2/m", "property": "point defect", "of": {"defect": "In on S's site", "site": ["S", "4i", 0.2634, 0, 0.3469]}, "method": {"name": "r²SCAN supercell at one k-point, searched from several starting structures in PBEsol, corrected for its size, and set against HSE06's band edges", "program": "VASP 6.6.1, with our DFT code for the band edges and the permittivity, and pydefect 0.10.1 for the correction"}, "notes": ["The remaining notes are on the crystal's structure and ground state.", "The gap in r²SCAN is typically 20 to 30% too narrow, by our tests."], "caution": "Some of these results are doubtful; see the notes after them.", "values": {"host_band_gap_eV": 2.33, "stable_charges": [3, 1, -1, -3], "further_charges_may_be_stable": true, "transition_levels": [{"charges": "+3/+1", "above_valence_band_eV": 1.57, "below_conduction_band_eV": 0.76}, {"charges": "+1/-1", "above_valence_band_eV": 2.25, "below_conduction_band_eV": 0.09}, {"charges": "-1/-3", "above_valence_band_eV": 2.25, "below_conduction_band_eV": 0.08}], "formation_energy_with_fermi_level_at_valence_band_top_eV": {"+3": -2.84, "+2": -1.11, "+1": 0.3, "-1": 4.79, "-2": 7.04, "-3": 9.29}, "formation_energy_with_fermi_level_in_mid_gap_eV": null, "growth_for_these_energies": {"favours_the_defect": "most", "chemical_potentials_from_elements_at_0_K_eV": {"In": -0.49, "S": -0.95}, "in_equilibrium_with": ["solid RbIn₃S₅ from the Materials Project", "solid RbIn₇S₉ from OQMD"]}, "opposite_growth": {"chemical_potentials_from_elements_at_0_K_eV": {"In": -1.92, "S": 0.0}, "in_equilibrium_with": ["elemental S", "solid RbIn₃S₅ from the Materials Project"], "adds_to_formation_energy_eV": 2.38}, "capture_of_a_carrier": {"charge_before": 1, "captures": "hole", "zero_phonon_line_eV": 1.42, "relaxation_energy_eV": 0.5, "mean_phonon_energy_meV": 25, "huang_rhys_factor": 20.5, "classical_barrier_to_nonradiative_capture_eV": 0.41, "emission_peak_if_radiative_eV": 0.91, "emission_width_at_300_K_eV": 0.39}}, "structure": {"cell": {"a": 19.122, "b": 3.883, "c": 9.346, "beta": 103.11}, "sites": [["Rb", "2a", 0, 0, 0], ["In", "2d", 0, 0.5, 0.5], ["In", "4i", 0.1484, 0, 0.4224], ["In", "4i", 0.2111, 0, 0.8389], ["S", "4i", 0.0837, 0, 0.6313], ["S", "4i", 0.2634, 0, 0.3469], ["S", "4i", 0.3345, 0, 0.0209], ["S", "4i", 0.4264, 0, 0.705]], "relaxed_in": "r²SCAN", "starting_structure": "a calculated one from the Materials Project"}, "ground_state": {"method": "r²SCAN", "program": "our DFT code", "energy_above_hull_meV_per_atom": 0, "magnetic_order": "none"}, "notes_on_the_results": {"notes": ["Charges from +3 to −3 were calculated, in a supercell of 56 atoms whose images lie 11.2 Å apart. There, at one mean-value k-point, away from Γ, VASP relaxed 25 defect structures with PBEsol, and then, with r²SCAN, the best at each charge that the defect held. A relaxation stops, often at its first step in the second functional, once it is predicted to gain under 4 meV more in the first or 8 meV in the second, and that gain is counted. One that runs out of steps may have up to 50 meV left. The size correction (after Kumagai and Oba) uses a static permittivity of 16 to 29 by axis. Of three sites it is on the one that is lowest at a charge of −3, by 0.21 and 0.43 eV in PBEsol. Its other charges were started only there, and on another site its levels may differ. Of the four sites that S has, only three were calculated.", "Aligned by the mean electrostatic potential, HSE06's valence-band top lies 0.36 eV below r²SCAN's, and its conduction-band bottom 0.05 eV above r²SCAN's, whose gap is 1.93 eV with the supercell's settings. Unless it is said below, a deep level stays put while those edges move, so its depth changes by that edge's shift.", "The level (+3/+1) takes more than one electron at once (negative U), and there the charge +2 lies 0.15 eV higher. The level (+1/−1) takes more than one electron at once, but there the charge 0 lies 0.08 eV higher by a hydrogen-like estimate, so near that a negative U isn't shown. The level (−1/−3) takes more than one electron at once, but there the charge −2 lies 0.00 eV higher, so near that a negative U isn't shown.", "At a charge of −3, it has 5 In at 2.69 to 2.87 Å, where S had 3 In at 2.46 to 2.72 Å. At a charge of −1, it has 4 In at 2.73 to 3.30 Å and 1 S at 3.15 Å, where S had 3 In at 2.46 to 2.72 Å, and lies 0.5 Å off the site. At a charge of +1, it has 2 S at 2.58 to 2.69 Å and 2 In at 2.66 to 2.78 Å, where S had 3 In at 2.46 to 2.72 Å (of which 1 In is now 4.05 Å away), and lies 1.8 Å off the site, and one In atom has moved 1.1 Å off its site. At a charge of +3, it has 3 S at 2.50 to 2.58 Å and 1 In at 2.72 Å, where S had 3 In at 2.46 to 2.72 Å (of which 2 In are now 3.38 to 4.59 Å away), and lies 2.1 Å off the site, and one In atom has moved 1.0 Å away from the defect's site.", "At a charge of +1 the defect can capture a hole from the valence-band top, which frees 1.42 eV. The atoms then move, by 5.7 amu^½ Å in mass-weighted distance, and give 0.50 eV to phonons, so the emission peaks at 0.91 eV. Of that relaxation, 0.18 eV is the correction for the cell's size, mostly for the ions' polarisation beyond it. The motion and its forces are only those within the cell. By the forces that set off that motion, the phonons' mean energy is 25 meV, and so the Huang–Rhys factor is 20. That makes the band 0.26 eV wide at half its height in the cold, and 0.39 eV at 300 K. The two states' parabolas cross 0.41 eV up, which is the classical barrier to capture without light. Any error in HSE06's gap passes into these energies. This capture is at the level (+2/+1), 1.42 eV above the valence-band top and 0.91 eV below the conduction-band bottom. That isn't among the levels above, since the state at a charge of +2 misses being stable by 0.15 eV where it comes nearest. In that state, with one unpaired electron and 45% of the atoms' spin on two In and one S, it has 3 S at 2.54 to 2.79 Å and 2 In at 2.79 to 2.83 Å, where S had 3 In at 2.46 to 2.72 Å (of which 1 In is now 4.26 Å away), and lies 2.0 Å off the site, and one In atom has moved 0.9 Å off its site. Stiff modes rule the phonons' mean energy, so the Huang–Rhys factor is a lower bound. The hole is taken from its band's edge, though by this method it first traps itself in this crystal, by 0.22 eV, which would lower the zero-phonon line by as much. In our tests in GaN, this method's emission peaks were 0.15 to 0.9 eV too low.", "That near the conduction-band bottom, and at so high a charge, (−1/−3) may not lie in the gap at all, given the error of the correction for the cell's size.", "A separate search, for the crystal's doping limits, found this defect lower, with a formation energy at the valence-band top of −4.32 eV at a charge of +5, −3.32 eV at +4 and 4.64 eV at −1, though perhaps on another site. So a stable charge or a level may be missing or wrong here.", "These numbers aren't settled, and are only for information. In mid-gap the formation energy came out at 0.66 eV.", "With the Fermi level less than 0.95 eV above the valence-band top its energy is below zero, so it would form until it had pushed the Fermi level back.", "No charge more positive than +3 was calculated, though it may reach one, so a level may be missing, and the formation energy too high. At a charge of +3 it has moved so far that it is really an interstitial beside a vacancy. Only the nearest neighbours are listed, so longer bonds may be left out."], "on_the_method": {"known_error": "This sort of defect wasn't checked systematically, but donors' levels deeper than 0.1 eV were 0.4 eV from measured ones on average, and anion vacancies' 0.6 eV; formation energies were 0.5 eV off for Schottky and Frenkel pairs, nearly all in halides, and a like calculation of neutral oxygen vacancies was 0.8 eV off."}}, "run_times": {"this_property": ["Our DFT code, r²SCAN single point (14 atoms, 24 k-points): 11 s on 4 vCPUs (Intel Xeon).", "Our DFT code, HSE06 single point with band energies (14 atoms, 36 k-points, bands at 3 k-points): 2.3 min on 16 vCPUs (Intel Xeon).", "Our DFT code, r²SCAN single point with band energies (14 atoms, 60 k-points, bands at 4 k-points): 16 s on 4 vCPUs (Intel Xeon).", "Our DFT code, r²SCAN DFPT Γ-point phonons, permittivity and Born charges with their ground state (14 atoms, 60 k-points, further k-points of its own for the field's response): 54 s on 16 vCPUs (AMD EPYC).", "Our DFT code, r²SCAN DFPT Γ-point phonons with their ground state (14 atoms, 192 k-points): 65 s on 16 vCPUs (AMD EPYC).", "pydefect, finite-size charge corrections, 30 runs: 2 to 3 s each on 4 vCPUs, summing to 63 s.", "Its runs, timed or not, include those on the perfect crystal, and any on an element, but not those behind its hull of competing phases."]}}